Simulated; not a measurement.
{"formula": "W4BeB3", "space_group": "Pmm2", "property": "relaxed structure and formation energy", "method": {"name": "r²SCAN", "program": "our DFT code", "known_error": "On alloys and other crystals with few anions or none in our tests, it missed measured formation enthalpies by 0.05 eV per atom and volumes by 1.5% on average. Its competing phases and elements may have used any of our builds. Put on one zero, their energies agreed within 0.13 meV per atom in nine of ten, but about one magnetic run in fifty ended in another state."}, "notes": ["A learned potential took the relaxation's first steps, and DFT finished it. No distortion of lower symmetry was looked for, except any that an order of spins or orbitals brings, so the crystal may be unstable against one.", "The values with spin–orbit coupling rest on a further run, with no atom moved. All the others leave it out. In our tests on six compounds, our DFT code and VASP differed by 0.01 eV per atom on average in the coupling's effect on the formation energy.", "The hull is built from a list of measured and predicted phases of these elements, in the same method. Most of those were relaxed by a learned potential and then loosely by DFT, which in a few left the potential's cell as it was.", "In our tests the cohesive energies of 22 transition metals missed by 0.4 eV per atom on average, and a compound carries its elements' errors in proportion.", "The states at the Fermi level are averaged over about 0.1 eV.", "A label such as W1 counts that element's sites, in the structure's order.", "The formation energy is relative to bcc W, hcp Be and α-rhombohedral B.", "Our list of phases has no other structure of this formula, so none was compared."], "structure": {"cell": {"a": 3.131, "b": 3.173, "c": 8.507}, "sites": [["W", "1a", 0, 0, 0], ["W", "1b", 0, 0.5, 0.4944], ["W", "1c", 0.5, 0, 0.2868], ["W", "1d", 0.5, 0.5, 0.7933], ["Be", "1a", 0, 0, 0.7078], ["B", "1b", 0, 0.5, 0.2042], ["B", "1c", 0.5, 0, 0.5775], ["B", "1d", 0.5, 0.5, 0.0819]], "relaxed_in": "r²SCAN", "before_relaxation": {"source": "a calculated one from the Alexandria database", "space_group": "Pmm2", "cell": {"a": 3.142, "b": 3.19, "c": 8.587}, "sites": [["W", "1a", 0, 0, 0], ["W", "1b", 0, 0.5, 0.4953], ["W", "1c", 0.5, 0, 0.2871], ["W", "1d", 0.5, 0.5, 0.7936], ["Be", "1a", 0, 0, 0.7078], ["B", "1b", 0, 0.5, 0.2042], ["B", "1c", 0.5, 0, 0.5784], ["B", "1d", 0.5, 0.5, 0.0828]]}}, "values": {"formation_energy_eV_per_atom": -0.37, "energy_above_hull_meV_per_atom": 9, "cohesive_energy_eV_per_atom": 7.15, "band_gap_eV": 0.0, "states_at_fermi_level_per_eV_per_atom": 0.36, "unenhanced_sommerfeld_coefficient_mJ_per_K2_per_mol_of_atoms": 0.84, "density_g_per_cm3": 15.27, "volume_Å3_per_atom": 10.56, "magnetic_order": "none", "formation_energy_with_spin_orbit_eV_per_atom": -0.35, "band_gap_with_spin_orbit_eV": 0.0, "states_at_fermi_level_with_spin_orbit_per_eV_per_atom": 0.35, "dimensions_of_bonding": 3, "is_polar": true, "nearest_neighbours_Å": {"B–B": 1.88, "Be–B": 1.92, "W–B": 2.34, "W–Be": 2.34}, "neighbours": {"W1": "6 B (4 at 2.34 and 2 at 2.35 Å), 1 Be at 2.49 Å and 10 W at 2.84 to 3.17 Å", "W2": "5 B (4 at 2.34 and 1 at 2.47 Å), 2 Be at 2.41 Å and 10 W at 2.84 to 3.17 Å", "W3": "7 B (4 at 2.34, 2 at 2.36 and 1 at 2.47 Å) and 10 W at 2.84 to 3.17 Å", "W4": "4 Be at 2.34 Å, 3 B (2 at 2.43 and 1 at 2.46 Å) and 10 W at 2.84 to 3.17 Å", "Be": "2 B at 1.92 Å (109° apart) and 7 W (4 at 2.34, 2 at 2.41 and 1 at 2.49 Å)", "B1 and B3": "2 B at 1.88 Å (113° apart) and 7 W at 2.34 to 2.47 Å", "B2": "2 Be at 1.92 Å (109° apart) and 7 W (4 at 2.34, 2 at 2.43 and 1 at 2.47 Å)"}, "shortest_distances_of_other_pairs_Å": {"Be–Be": 3.13}, "lowest_mixture_of_other_formulas": [{"formula": "WB", "space_group": "I4_1/amd", "share_of_atoms": 0.5, "formation_energy_eV_per_atom": -0.379, "structure_is_from": "the Materials Project"}, {"formula": "W2BeB", "space_group": "Amm2", "share_of_atoms": 0.5, "formation_energy_eV_per_atom": -0.378, "structure_is_from": "OQMD"}], "energy_above_that_mixture_meV_per_atom": 9}, "notes_on_the_results": {"notes": ["The relaxed crystal is itself among the listed phases, one from Alexandria.", "No lower state came from starting with parallel spins."]}, "run_times": {"relaxation_and_ground_state": ["The learned potential PET-MAD, first guess at the structure, which DFT may not use (8 atoms): 7 s on 4 vCPUs (AMD EPYC).", "Our DFT code, r²SCAN single point, 5 runs (8 atoms): from 10 s to 49 s (both of those: 384 k-points, spin-polarised, light settings) on 4 vCPUs, summing to 1.8 min.", "Our DFT code, r²SCAN relaxation (8 atoms, 432 k-points, 6 steps): 19 s on 4 vCPUs (Intel Xeon 6975P-C).", "Our DFT code, r²SCAN relaxation (8 atoms, 968 k-points, 4 steps): 11 s on 16 vCPUs (Intel Xeon).", "Our DFT code, r²SCAN single point with band energies (8 atoms, 486 k-points, bands at 440 k-points): 39 s on 4 vCPUs (Intel Xeon Platinum 8488C).", "Our DFT code, r²SCAN single point with density of states (8 atoms, 200 k-points, 1,600-point k-mesh for the density of states): 23 s on 4 vCPUs (Intel Xeon 6975P-C).", "Our DFT code, r²SCAN+SOC single point with density of states (8 atoms, 200 k-points, 1,600-point k-mesh for the density of states): 27 s on 16 vCPUs (Intel Xeon).", "Together these used 23 vCPU-minutes."]}}